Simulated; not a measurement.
{"formula": "InTe", "space_group": "I4/mcm", "property": "optical response and colour of a metal", "method": {"name": "r²SCAN+rVV10", "program": "dft", "known_error": "In our tests on 21 metals, its reflectance near 633 nm missed the measured one by 4 percentage points in the median, but by 19 to 28 in copper, TiN and AuAl₂, and in an earlier test by 38 in VN."}, "notes": ["The spectrum is that of independent particles, without local fields or spin–orbit coupling. The free electrons' damping isn't calculated, but taken as 0.1 eV. The transitions between bands are smeared by 0.1 eV, and their lifetimes, which would smooth peaks and dips, are left out.", "A reflectance is a flat surface's at normal incidence, and the colour is that of its mirror reflection in daylight. They and ε are means over polarisations. The film is free-standing and has that mean ε, and the sunlight is AM1.5G. The sphere is far smaller than the wavelength, and a value for a range is a mean over photon energy.", "The remaining notes are on the crystal's structure and ground state.", "A real form can lie above another if it is made at high pressure or temperature. DFT can also misrank two forms, as r²SCAN puts rutile above anatase, and hcp Co above bcc."], "caution": "Some of these results are doubtful; see the notes after them.", "values": {"unscreened_plasma_energy_of_free_electrons_eV": null, "polarisation_of_plasmon_and_onset": "none, as they are those of the mean ε", "lowest_plasmon_eV": null, "interband_onset_eV": 1.1, "reflectance_percent": {"450 nm": 52, "550 nm": 46, "633 nm": 42, "650 nm": 41}, "permittivity_at_633_nm": {"ε1": 20, "ε2": 5.4}, "interband_ε2": {"0.5 eV": 0.03, "0.75 eV": 0.08, "1 eV": 0.53, "1.25 eV": 1.9, "1.5 eV": 3.9, "2 eV": 5.8, "3 eV": 22, "5 eV": 9.4}, "colour_CIELAB": {"L*": 74, "a*": -2, "b*": -6, "C*": 6}, "sunlight_absorbed_by_an_opaque_piece_percent": 58, "daylight_through_a_10_nm_film_percent": 26, "width_of_hyperbolic_range_eV": 0.0, "absorption_of_a_small_sphere_in_water_um2_per_um3": {"400 to 700 nm": 5.7, "700 to 1350 nm": 0.92}, "mean_interband_ε2_from_800_to_2500_nm": 1.2}, "structure": {"cell": {"a": 8.464, "c": 7.158}, "sites": [["In", "4a", 0, 0, 0.25], ["In", "4b", 0, 0.5, 0.25], ["Te", "8h", 0.1827, 0.6827, 0]], "relaxed_in": "r²SCAN+rVV10", "starting_structure": "a calculated one from the Materials Project"}, "ground_state": {"method": "r²SCAN+rVV10", "program": "dft", "energy_above_hull_meV_per_atom": 67, "magnetic_order": "none"}, "notes_on_the_results": {"notes": ["In this method it is a semimetal, whose few free carriers depend on how the Fermi level is smeared. Their plasma energy comes out about 0.4 eV, which is too rough to count as a value, and the plasmon gets none either.", "Up to 8 eV, the mean ε₂ of the transitions between bands has a local peak of 24 at 2.8 eV. It first reaches 1 at 1.10 eV.", "At 633 nm, depending on the polarisation, it reflects 40% across c and 44% along c, a contrast of 4 points.", "The absorption of a small sphere of it in water has no strong, clear peak between 0.5 and 5 eV, but rises to 56 μm² per μm³ by 5 eV. The sphere's plasmon needs ε₁ near −3.5 and a small ε₂.", "From 3.30 eV to 3.97 eV, ε₁ is negative for one polarisation and positive for another. But to count as hyperbolic it has to be larger in size than ε₂ in both, and no such range is 0.05 eV wide. Within that stretch it comes nearest at 3.51 eV, where ε is 2.5 + 16i across c and −3.9 + 25i along c.", "The remaining notes are on the crystal's structure and ground state.", "The crystal lies 67 meV per atom above another structure of this formula, one built by analogy with a form of InSe, in space group R3m.", "The ground state's bands, in r²SCAN+rVV10, touch or overlap only slightly, and that functional can close a real gap."]}, "run_times": {"this_property": ["r²SCAN+rVV10 single point with independent-particle optics (8 atoms, 256 k-points, 69 empty bands): 17 min on 4 vCPUs (AMD EPYC)."]}}